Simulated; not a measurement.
{"material": "amorphous Y₀.₆P₀.₄O₁.₉ on GaN", "family": "amorphous insulators on GaN and silicon carbide", "design": {"channel": "GaN", "host": "Y", "guest": "P", "share": 0.4, "nitrogen": 0}, "what": "one cell of amorphous Y₀.₆P₀.₄O₁.₉", "formula": "Y22O68P14", "method": "Quenched from the melt with the learned potential PET-MAD, which also gave the vibrations, and relaxed with its cell in r²SCAN (our DFT code). The gap with vibrations is from one snapshot, so its difference from the gap at rest is noisy. A gap is at Γ. It passes over one filled level for every 20 anions, and up to as many empty ones that are spread over fewer than ten atoms. The optical permittivity is from r²SCAN in VASP.", "check_against_measurements": {"summary": "Barriers for holes were compared with 18 photoemission values from three groups, mostly of simple oxides on GaN. A change of insulator within one group's values was 0.63 eV off, against 1.03 eV for predicting no change, but among the metal oxides alone it was hardly better than predicting no change. Barriers for electrons failed the same check (1.6 eV off, no better than no change), and oxynitrides, the interface's own dipole and the other properties are unchecked.", "properties": {"barrier for holes": {"bar": "missed, with an error in a change of 0.63 eV, where 0.5 was allowed and predicting no change gives 1.03", "least_change_taken_as_resolved": "0.65 eV"}}, "failed": {"barrier for electrons": "an error in a change of 1.63 eV, against a bar of 0.50 and 1.60 for predicting no change"}}, "known_limit": "Against 12 measured cases on GaN and SiC, ten of this method's conduction edges were within about 0.8 eV, as often high as low. MgO's was about 3 eV too low, and that of an oxide of Al and Ti 1.5 eV too high. So a change in the barrier for electrons between insulators was no better than predicting none.", "caveats": ["By our own rule, a cell is partly crystallised if its cations' strongest Bragg peak is over half a perfect crystal's. Glassy ones have 0.15 to 0.4 of it, and some lie between.", "The hybrid's gaps of these glasses can miss those of real films by about 2 eV either way. Silica's is 9.9 eV against a measured 8.9 (Afanas'ev and Stesmans, 2000), and MgO's barriers on GaN are 2.3 eV for holes and 0.1 for electrons, against a measured 1.2 and 2.8 (Supardan and colleagues, 2019)."], "quench_ps": 14.4, "partly_crystallised": false, "density_g_cm3": 3.898, "optical_permittivity_zz": 2.965, "gap_ev": {"r2scan": 5.139, "hse06": 6.217, "dielectric_dependent_pbe0": 7.796, "dielectric_dependent_pbe0_with_vibrations": 7.578}, "cations": {"P": {"anions_around": 4.0, "median_bond_angstrom": 1.541}, "Y": {"anions_around": 6.864, "median_bond_angstrom": 2.343}}, "largest_force_left_ev_angstrom": 0.033, "structure_from_learned_potential": {"lattice_angstrom": [[11.381, 0.0, 0.0], [0.0, 11.381, 0.0], [0.0, 0.0, 11.381]], "sites_fractional": [["O", 0.3521, 0.5427, 0.035], ["O", 0.6008, 0.1813, 0.4232], ["O", 0.1908, 0.0302, 0.1349], ["O", 0.1526, 0.033, 0.8413], ["O", 0.754, 0.7691, 0.5541], ["O", 0.4274, 0.6423, 0.2133], ["Y", 0.3934, 0.1587, 0.4739], ["Y", 0.9916, 0.877, 0.1401], ["Y", 0.3697, 0.2772, 0.7609], ["O", 0.3908, 0.9321, 0.6234], ["Y", 0.0314, 0.7633, 0.77], ["O", 0.6611, 0.003, 0.9274], ["O", 0.8863, 0.1581, 0.2132], ["Y", 0.8363, 0.063, 0.8517], ["Y", 0.5788, 0.1828, 0.989], ["O", 0.7123, 0.0621, 0.689], ["P", 0.3452, 0.8285, 0.6992], ["O", 0.5774, 0.8081, 0.2451], ["O", 0.6732, 0.2618, 0.8234], ["O", 0.0898, 0.8224, 0.9656], ["P", 0.5756, 0.3058, 0.3635], ["P", 0.488, 0.7299, 0.3063], ["Y", 0.6495, 0.8547, 0.0632], ["O", 0.6669, 0.318, 0.2646], ["O", 0.162, 0.6274, 0.8577], ["O", 0.9612, 0.4067, 0.2576], ["Y", 0.4888, 0.5593, 0.5685], ["O", 0.877, 0.6545, 0.6946], ["O", 0.5343, 0.6915, 0.0234], ["O", 0.3377, 0.3082, 0.5703], ["P", 0.0351, 0.8344, 0.4222], ["O", 0.7047, 0.4727, 0.856], ["O", 0.4108, 0.0455, 0.2955], ["O", 0.8165, 0.5731, 0.4887], ["Y", 0.7389, 0.0812, 0.299], ["O", 0.1634, 0.7774, 0.2029], ["P", 0.9176, 0.1685, 0.0845], ["O", 0.4309, 0.9516, 0.0936], ["O", 0.7509, 0.9512, 0.4221], ["P", 0.8415, 0.6196, 0.0957], ["O", 0.9564, 0.1138, 0.5874], ["O", 0.2558, 0.4456, 0.7552], ["O", 0.4454, 0.1282, 0.8714], ["Y", 0.1506, 0.6494, 0.0507], ["Y", 0.8796, 0.3769, 0.8861], ["P", 0.1438, 0.5172, 0.7809], ["P", 0.4565, 0.0585, 0.1705], ["O", 0.3865, 0.8651, 0.8256], ["O", 0.9624, 0.6789, 0.1195], ["O", 0.1828, 0.1957, 0.7103], ["Y", 0.2414, 0.9346, 0.3045], ["O", 0.8553, 0.2907, 0.6814], ["Y", 0.8264, 0.9452, 0.5927], ["Y", 0.1954, 0.4259, 0.5485], ["O", 0.3959, 0.7105, 0.663], ["O", 0.557, 0.6614, 0.3991], ["O", 0.4929, 0.1576, 0.6426], ["O", 0.0298, 0.3184, 0.5409], ["O", 0.5126, 0.3647, 0.9232], ["O", 0.8643, 0.5035, 0.0331], ["O", 0.0397, 0.941, 0.337], ["O", 0.9162, 0.9169, 0.768], ["Y", 0.2091, 0.218, 0.1194], ["P", 0.091, 0.4258, 0.2777], ["O", 0.1023, 0.5658, 0.6623], ["O", 0.0004, 0.1937, 0.8415], ["O", 0.6106, 0.3976, 0.4602], ["O", 0.1617, 0.3112, 0.2843], ["O", 0.665, 0.5929, 0.6439], ["P", 0.924, 0.2463, 0.5709], ["Y", 0.528, 0.0081, 0.7574], ["O", 0.2334, 0.0532, 0.4631], ["O", 0.051, 0.4424, 0.843], ["O", 0.4474, 0.3042, 0.334], ["O", 0.3818, 0.7935, 0.3556], ["O", 0.2071, 0.8361, 0.6973], ["O", 0.2132, 0.2325, 0.9208], ["Y", 0.2579, 0.9246, 0.9745], ["O", 0.0231, 0.2483, 0.0686], ["O", 0.8134, 0.2194, 0.007], ["Y", 0.1414, 0.019, 0.617], ["O", 0.9464, 0.7488, 0.3743], ["Y", 0.236, 0.6385, 0.3348], ["O", 0.3278, 0.5477, 0.4719], ["O", 0.1607, 0.7868, 0.4362], ["O", 0.1527, 0.5055, 0.1851], ["O", 0.794, 0.8955, 0.1918], ["O", 0.3237, 0.7524, 0.0419], ["Y", 0.6648, 0.242, 0.614], ["P", 0.6087, 0.3864, 0.8316], ["Y", 0.7531, 0.77, 0.3501], ["P", 0.1319, 0.1672, 0.8343], ["O", 0.7712, 0.7093, 0.0244], ["P", 0.4146, 0.6545, 0.0624], ["O", 0.1051, 0.5007, 0.3909], ["O", 0.5432, 0.398, 0.7108], ["O", 0.5936, 0.0714, 0.1666], ["O", 0.9353, 0.0431, 0.0323], ["O", 0.0071, 0.8772, 0.5493], ["P", 0.781, 0.6428, 0.602], ["O", 0.8267, 0.2543, 0.4726], ["Y", 0.8032, 0.4418, 0.3513], ["O", 0.7819, 0.5993, 0.2197], ["O", 0.411, 0.1731, 0.1138]]}, "structure_after_r2scan": {"lattice_angstrom": [[11.178, 0.462, -0.334], [0.462, 11.232, 0.119], [-0.334, 0.119, 11.832]], "sites_fractional": [["O", 0.3641, 0.5241, 0.0625], ["O", 0.5735, 0.2082, 0.4117], ["O", 0.1971, 0.0251, 0.1306], ["O", 0.146, 0.0268, 0.8666], ["O", 0.7079, 0.7905, 0.5226], ["O", 0.4416, 0.6316, 0.224], ["Y", 0.3569, 0.2016, 0.4397], ["Y", 0.9955, 0.8593, 0.1365], ["Y", 0.3538, 0.2712, 0.7372], ["O", 0.3696, 0.932, 0.6442], ["Y", 0.0382, 0.7779, 0.7907], ["O", 0.6607, 0.9931, 0.9172], ["O", 0.8697, 0.1413, 0.1968], ["Y", 0.8246, 0.0735, 0.8356], ["Y", 0.5724, 0.1702, 0.9781], ["O", 0.7038, 0.0472, 0.6726], ["P", 0.3446, 0.8271, 0.7253], ["O", 0.5925, 0.7888, 0.2496], ["O", 0.6602, 0.2337, 0.8041], ["O", 0.089, 0.8079, 0.9744], ["P", 0.5594, 0.3466, 0.3743], ["P", 0.5032, 0.7203, 0.3101], ["Y", 0.6499, 0.8417, 0.0603], ["O", 0.6571, 0.3633, 0.2911], ["O", 0.1964, 0.6258, 0.8681], ["O", 0.9771, 0.3814, 0.2803], ["Y", 0.4937, 0.5699, 0.585], ["O", 0.8653, 0.7269, 0.6631], ["O", 0.5445, 0.6655, 0.0425], ["O", 0.2755, 0.3111, 0.5609], ["P", 0.0526, 0.8423, 0.416], ["O", 0.7218, 0.439, 0.8429], ["O", 0.4103, 0.0601, 0.282], ["O", 0.8184, 0.5989, 0.4862], ["Y", 0.7376, 0.1228, 0.3173], ["O", 0.1704, 0.747, 0.2074], ["P", 0.9004, 0.152, 0.0753], ["O", 0.4497, 0.953, 0.0948], ["O", 0.7828, 0.9674, 0.407], ["P", 0.8495, 0.6054, 0.1077], ["O", 0.9879, 0.1357, 0.5641], ["O", 0.2322, 0.4355, 0.7552], ["O", 0.439, 0.1307, 0.8525], ["Y", 0.163, 0.6225, 0.0564], ["Y", 0.9002, 0.3728, 0.922], ["P", 0.1408, 0.5264, 0.8029], ["P", 0.4633, 0.0648, 0.1666], ["O", 0.3932, 0.8663, 0.8431], ["O", 0.9749, 0.6548, 0.1196], ["O", 0.1793, 0.1749, 0.7208], ["Y", 0.2489, 0.9432, 0.3017], ["O", 0.8369, 0.2721, 0.6594], ["Y", 0.8304, 0.9276, 0.5875], ["Y", 0.1594, 0.4653, 0.5572], ["O", 0.408, 0.7106, 0.6922], ["O", 0.5542, 0.6412, 0.4082], ["O", 0.4701, 0.1621, 0.6209], ["O", 0.9784, 0.3653, 0.5273], ["O", 0.5301, 0.3617, 0.9193], ["O", 0.8617, 0.4791, 0.064], ["O", 0.0445, 0.9362, 0.3176], ["O", 0.9317, 0.9404, 0.7546], ["Y", 0.2026, 0.2204, 0.1065], ["P", 0.1104, 0.3935, 0.2727], ["O", 0.0711, 0.5861, 0.6977], ["O", 0.9915, 0.2014, 0.8356], ["O", 0.5938, 0.4082, 0.4871], ["O", 0.1864, 0.2724, 0.2953], ["O", 0.6779, 0.6104, 0.6464], ["P", 0.9129, 0.2543, 0.556], ["Y", 0.5258, 0.008, 0.7464], ["O", 0.2435, 0.0559, 0.4495], ["O", 0.0551, 0.4733, 0.884], ["O", 0.429, 0.3718, 0.3368], ["O", 0.3955, 0.7989, 0.3454], ["O", 0.2047, 0.8334, 0.718], ["O", 0.1995, 0.2347, 0.9197], ["Y", 0.2613, 0.9145, 0.9877], ["O", 0.0009, 0.2363, 0.0637], ["O", 0.7932, 0.2119, 0.9964], ["Y", 0.1632, 0.0185, 0.601], ["O", 0.9733, 0.7436, 0.3862], ["Y", 0.2648, 0.6376, 0.3457], ["O", 0.3114, 0.5657, 0.5143], ["O", 0.1863, 0.7981, 0.435], ["O", 0.145, 0.4336, 0.1538], ["O", 0.8036, 0.8665, 0.1757], ["O", 0.3297, 0.7386, 0.0532], ["Y", 0.6451, 0.2354, 0.604], ["P", 0.6142, 0.3688, 0.8235], ["Y", 0.7779, 0.7814, 0.339], ["P", 0.1264, 0.1597, 0.8384], ["O", 0.7744, 0.6898, 0.0239], ["P", 0.4263, 0.6359, 0.0813], ["O", 0.1461, 0.4865, 0.3611], ["O", 0.5367, 0.4014, 0.7103], ["O", 0.6004, 0.0819, 0.1721], ["O", 0.9291, 0.0297, 0.0228], ["O", 0.0215, 0.8993, 0.5293], ["P", 0.7683, 0.6747, 0.5847], ["O", 0.8138, 0.2496, 0.4543], ["Y", 0.8235, 0.4475, 0.3684], ["O", 0.8011, 0.6014, 0.2299], ["O", 0.4061, 0.1758, 0.0976]]}, "run_times": ["r²SCAN and HSE06 on the channel's crystal in our DFT code (4 atoms): 11 s on 16 vCPUs (Intel Xeon).", "melt, quench and vibrations of the glass with PET-MAD, 6 runs (104 atoms): 1,890 to 2,633 s each on 4 vCPUs (AMD EPYC).", "r²SCAN relaxation of the glass in our DFT code, 6 runs (104 atoms): 141 to 347 s each on 16 vCPUs (AMD EPYC, Intel Xeon).", "levels of the glass in our DFT code, once with HSE06 and twice with dielectric-dependent PBE0, 6 runs (104 atoms): 183 to 404 s each on 16 vCPUs (AMD EPYC, Intel Xeon).", "melt and quench of the insulator on the channel with PET-MAD, 10 runs (287 atoms): 1,027 to 2,068 s each on 16 vCPUs (AMD EPYC).", "r²SCAN relaxation of the stack in our DFT code, 10 runs (377 atoms): 398 to 692 s each on 16 vCPUs (AMD EPYC, Intel Xeon)."]}